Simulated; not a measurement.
{"formula": "Hf(HPO4)2·H2O", "space_group": "P2_1/c", "property": "point defect", "of": {"defect": "Zr on Hf's site"}, "method": {"name": "r²SCAN+rVV10 supercell at one k-point, searched from several starting structures in PBEsol, corrected for its size, and set against HSE06's band edges", "program": "VASP 6.6.1, with our DFT code for the band edges and the permittivity, and pydefect 0.10.1 for the correction"}, "notes": ["Charges from +2 to −2 were calculated, in a supercell of 128 atoms whose images lie 10.2 Å apart. There, at one mean-value k-point, away from Γ, VASP relaxed 16 defect structures with PBEsol, and then, with r²SCAN+rVV10, the best at each charge that the defect held. A relaxation stops, often at its first step in the second functional, once it is predicted to gain under 4 meV more in the first or 8 meV in the second, and that gain is counted. One that runs out of steps may have up to 50 meV left. The size correction (after Kumagai and Oba) uses a static permittivity of 5.3 to 7.5 by axis.", "An electron that might trap itself beside it wasn't sought. Only the nearest neighbours are listed, so longer bonds may be left out.", "The remaining notes are on the crystal's structure and ground state.", "The gap in r²SCAN+rVV10 is typically 20 to 30% too narrow, by our tests."], "caution": "Some of these results are doubtful; see the notes after them.", "values": {"stable_charges": null, "transition_levels": null}, "structure": {"cell": {"a": 8.872, "b": 5.125, "c": 16.065, "beta": 111.76}, "sites": [["Hf", "4e", 0.2412, 0.2498, 0.4892], ["H", "4e", 0.16, 0.1012, 0.2437], ["H", "4e", 0.2073, 0.6189, 0.2508], ["H", "4e", 0.3251, 0.77, 0.3305], ["H", "4e", 0.4286, 0.7416, 0.7302], ["P", "4e", -0.0057, 0.7502, 0.3845], ["P", "4e", 0.4779, 0.757, 0.6074], ["O", "4e", 0.0476, 0.0296, 0.9112], ["O", "4e", 0.0933, 0.2416, 0.7207], ["O", "4e", 0.1243, 0.1554, 0.5737], ["O", "4e", 0.138, 0.5642, 0.9068], ["O", "4e", 0.2719, 0.722, 0.7658], ["O", "4e", 0.3336, 0.5785, 0.5622], ["O", "4e", 0.3704, 0.1668, 0.908], ["O", "4e", 0.437, 0.0377, 0.5737], ["O", "4e", 0.4769, 0.2459, 0.7893]], "relaxed_in": "r²SCAN+rVV10", "starting_structure": "a calculated one from the Materials Project"}, "ground_state": {"method": "r²SCAN+rVV10", "program": "our DFT code", "energy_above_hull_meV_per_atom": 0, "magnetic_order": "none"}, "notes_on_the_results": {"notes": ["The band edges are HSE06's, by our DFT code, 7.7 eV apart. Aligned by the mean electrostatic potential, HSE06's valence-band top lies 0.85 eV below r²SCAN+rVV10's, and its conduction-band bottom 0.52 eV above r²SCAN+rVV10's, whose gap is 6.31 eV with the supercell's settings. These values leave out spin–orbit coupling, which narrows the ground state's gap by 0.05 eV. Unless it is said below, a deep level stays put while those edges move, so its depth changes by that edge's shift.", "The defect's levels aren't settled, since at a charge of +2, −1 and −2 a run didn't finish or didn't settle.", "The study goes on without counting those runs of the defect, so none of the numbers below is settled. That leaves no calculated state at a charge of +2 and −1, though one there may be stable. It may lie far lower, so any formation energy below may be far too high, and any charge beyond those that were calculated is a guess. As the Fermi level rises through the gap, the defect's charge goes from +1 to 0, then −2. (+1/0) lies 0.99 eV above the valence-band top and 6.68 eV below the conduction-band bottom: its hole traps itself on a single O (one with 1 P and 1 Zr neighbours). That comes from the closed shell's own orbital, counted from the band edge, which avoids the self-interaction that spreads such a carrier. This level moves with that edge, so HSE06's shift is no part of its depth. This study doesn't try the perfect crystal, which may trap a hole as deeply by itself. (0/−2) isn't settled: at a charge of −1, a state that holds its hole may be missing. Whatever that state's energy, the charges 0 and −2 cross 7.36 eV above the valence-band top and 0.31 eV below the conduction-band bottom. The charge of 0 may not be stable at all, since the state at a charge of −1 may lie lower.", "At a charge of 0, it has 6 O at 2.06 to 2.10 Å, where Hf had 6 O at 2.04 to 2.08 Å. At a charge of −2, it has 6 O at 2.11 to 2.18 Å, where Hf had 6 O at 2.04 to 2.08 Å. At a charge of +1 the defect has the trapped hole. 73% of its orbital is on one O, with 20% in all on two more O nearby. The first O's bond to P, of 1.52 Å, lengthens by 0.07 Å, and its bond to Zr, of 2.07 Å, lengthens by 0.30 Å. The O moves 0.19 Å relative to those neighbours.", "Formation energy, not settled: 0.29 eV with the Fermi level in mid-gap (−0.70 eV at the valence-band top and −0.33 eV at the conduction-band bottom), under the conditions of growth that favour the defect most, with chemical potentials, counted from the elements at 0 K, of −7.99 eV for Zr and −8.21 eV for Hf, in equilibrium with solid Zr(HPO₄)₂·H₂O from the Materials Project. Where the energy is below zero, the defect would form until it had moved the Fermi level.", "At a charge of +1 the defect can capture an electron from the conduction-band bottom, which frees 6.68 eV. Its luminescence isn't settled, since its levels aren't, so these numbers are only for information. The atoms then move, by 3.5 amu^½ Å in mass-weighted distance, and give 1.70 eV to phonons, so the emission peaks at 4.98 eV. Of that relaxation, 0.38 eV is the correction for the cell's size, mostly for the ions' polarisation beyond it. The motion and its forces are only those within the cell. By the forces that set off that motion, the phonons' mean energy is 88 meV, and so the Huang–Rhys factor is 19. That makes the band 0.91 eV wide at half its height in the cold, and 0.94 eV at 300 K. The two states' parabolas cross 3.6 eV up, which is the classical barrier to capture without light. Any error in HSE06's gap passes into these energies.", "At a charge of +2, −1 and −2 at least one starting structure didn't settle, or rearranged the whole cell, and is left out. Where Zr has a partly filled d or f shell, its levels are less sure, since r²SCAN misplaces such a shell.", "These further numbers aren't settled. With a calculated band mass of 5.4 free-electron masses, a hydrogen-like model would bind the hole at a charge of −1 by roughly 6.6 eV, though it doesn't hold for so tight an orbit."], "on_the_method": {"known_error": "This sort of defect wasn't checked systematically, but donors' levels deeper than 0.1 eV were 0.4 eV from measured ones on average, and anion vacancies' 0.6 eV; formation energies were 0.5 eV off for Schottky and Frenkel pairs, nearly all in halides, and a like calculation of neutral oxygen vacancies was 0.8 eV off."}}, "run_times": {"this_property": ["Our DFT code, r²SCAN single point, 2 runs (64 atoms): 12 s (18 k-points) and 21 s (60 k-points) on 16 vCPUs (AMD EPYC).", "Our DFT code, r²SCAN single point with band energies, 3 runs (64 atoms): from 10 s (30 k-points, bands at 4 k-points) to 25 s (18 k-points, bands at 21 k-points) on 16 vCPUs (AMD EPYC), summing to 55 s.", "Our DFT code, HSE06 single point with band energies (64 atoms, 8 k-points, bands at 1 k-point): 4.8 min on 16 vCPUs (AMD EPYC).", "Our DFT code, r²SCAN DFPT Γ-point phonons, permittivity and Born charges with their ground state (64 atoms, 18 k-points): 85 min on 16 vCPUs (AMD EPYC).", "pydefect, finite-size charge corrections, 12 runs: 2 to 5 s each on 4 vCPUs, summing to 37 s.", "Its runs, timed or not, include those on the perfect crystal, and any on an element, but not those behind its hull of competing phases."]}}